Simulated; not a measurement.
{"formula": "TiPt", "space_group": "Pm-3m", "property": "orbital make-up of the electronic states", "method": {"name": "r²SCAN, with Löwdin's projections of the states", "program": "our DFT code", "known_error": "In our tests on 61 crystals, our DFT code and VASP agreed within 0.05 eV on a centre and 1 point on a share nine times in ten, but another choice of orbitals often changes a share by 10 to 60% of itself, and typically moves a centre by 0.1 eV, or by 0.3 for an early metal's d and 0.7 for a metal's p."}, "notes": ["Our DFT code projects the states on free atoms' orbitals, made orthogonal by Löwdin's method, and our own script averages over energy, so counts and shares are approximate.", "A shell's centre is the mean energy of the middle 80% of its filled states, over all its element's atoms, and its marks are the means around their 10% and 90% points. Its count includes its share of the bonds, so a formally empty shell has one too.", "Energies are from the Fermi level, and states are counted down to −12 eV, or −17 for Ti 3d. A shell may have gaps between its marks, so its centre is a mean and needn't be a level. Weight in a distant band can pull a mark far out, and the centre too.", "Densities of states are of both spins, and are converged to about 5%, except beside narrow peaks and in dips. Those at the Fermi level are averaged over about 0.1 eV, so beside a steep edge they take in its tail.", "The rest of the states lies in shells that aren't named, such as most elements' outer s, or in no orbital, as between the atoms. Most metals' empty p shells aren't projected on, so their neighbours' counts and shares take in part of that weight.", "These states are calculated without spin–orbit coupling, which would split Pt 5d.", "The remaining notes are on the crystal's structure and ground state.", "A real form can lie above another if it is made at high pressure or temperature. DFT can also misrank two forms, as r²SCAN puts rutile above anatase, and hcp Co above bcc."], "values": {"filled_shells": {"Ti 3d": {"electrons_per_atom": 2.8, "centre_eV": -2.65, "lower_mark_eV": -5.6, "upper_mark_eV": -0.2}, "Pt 5d": {"electrons_per_atom": 8.9, "centre_eV": -4.24, "lower_mark_eV": -5.7, "upper_mark_eV": -2.1}}, "states_at_the_fermi_level_per_eV_per_atom": 1.24, "mean_states_per_eV_per_atom_in_ranges_from_the_fermi_level": {"−1.5 to 0 eV": 0.7, "−0.3 to 0 eV": 1.16, "0 to 0.3 eV": 1.54, "0 to 1.5 eV": 1.54}, "shares_at_the_fermi_level_percent": {"Ti 3d": 71, "Pt 5d": 19, "the rest": 11}, "states_at_the_fermi_level_per_eV_per_atom_of_its_element": {"Ti 3d": 1.76, "Pt 5d": 0.46}}, "structure": {"cell": {"a": 3.161}, "sites": [["Ti", "1a", 0, 0, 0], ["Pt", "1b", 0.5, 0.5, 0.5]], "relaxed_in": "r²SCAN", "starting_structure": "a calculated one from the Materials Project"}, "ground_state": {"method": "r²SCAN", "program": "our DFT code", "energy_above_hull_meV_per_atom": 172, "magnetic_order": "none"}, "notes_on_the_results": {"notes": ["Within 1.5 eV of the Fermi level the density of states, per eV and atom and averaged over about 0.1 eV, is highest (2.46) at +0.75 eV. It stays above half of that from −0.03 to +1.03 eV. Within 1.5 eV of the Fermi level it is lowest (0.19) at the lower end of that range.", "The remaining notes are on the crystal's structure and ground state.", "The crystal lies 172 meV per atom above another structure of this formula, one built by analogy in space group P2_1/m."]}, "run_times": {"this_property": ["Our DFT code, r²SCAN single point with density of states (2 atoms, 11×11×11 k-mesh, 21×21×21 k-mesh for the density of states): 4 s on 4 vCPUs (Intel Xeon)."]}}